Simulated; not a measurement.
{"formula": "La3Ag2Zn2Si4", "space_group": "Immm", "property": "Bader charges", "method": {"name": "r²SCAN, with Bader's analysis of the density", "program": "our DFT code", "known_error": "In our tests on over 100 crystals, our DFT code's and VASP's mean charges of an element differed by 0.01 e in the median, and by about 0.3 e at most, in perchlorates, where our DFT code's match a calculation with all the electrons."}, "notes": ["Sites are numbered by element in the order of the structure's list, and are given only where an element's atoms differ by 0.05 e or more.", "A Bader charge is not an oxidation state: in a salt it's usually smaller, and in an alloy it also counts how the atoms share the space.", "Our own script averages the atoms' charges, and gives any maximum of the density on a bond between two like atoms of a non-metal or metalloid to those atoms.", "Electrons between the atoms, as in an electride, count as an atom's unless the density has a maximum there."], "values": {"mean_charges_e": {"La": 1.49, "Ag": -0.36, "Zn": -0.42, "Si": -0.73}, "charges_of_unlike_sites_e": {"La1": 1.45, "La2": 1.51, "Si1": -0.91, "Si2": -0.56}, "mean_basin_volumes_Å3": {"La": 22.8, "Ag": 19.3, "Zn": 19.2, "Si": 22.0}}, "structure": {"cell": {"a": 4.259, "b": 4.366, "c": 25.108}, "sites": [["La", "2a", 0, 0, 0], ["La", "4j", 0.5, 0, 0.1463], ["Ag", "4i", 0, 0, 0.2502], ["Zn", "4j", 0.5, 0, 0.4056], ["Si", "4i", 0, 0, 0.4527], ["Si", "4j", 0.5, 0, 0.3104]], "relaxed_in": "r²SCAN", "starting_structure": "a calculated one, made by putting other elements into a structure from the Materials Project or the Crystallography Open Database and relaxing it with the learned potential PET-OMat"}, "ground_state": {"method": "r²SCAN", "program": "our DFT code", "energy_above_hull_meV_per_atom": 19, "magnetic_order": "none"}, "run_times": {"this_property": ["Our DFT code, r²SCAN single point with Bader charges (11 atoms, 400 k-points, spin-polarised): 41 s on 16 vCPUs (AMD EPYC)."]}}